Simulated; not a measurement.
{"series": "Wet etching of GeH₂(GeH₃)–GeH₃, with 6 further water molecules", "what_changes": "the etchant", "about": "These values are gathered from the members' own records, and the series may have further members that aren't given here. A pair of members is compared in the methods that have both. The methods disagree on it if two put it in opposite orders, each by more than any stated margin, and it's otherwise too close to tell if one is within that margin. Signs are counted likewise. A percentage is null where the mean size is within the margin. Agreement between methods doesn't show that they're right.", "quantities": [{"quantity": "the free-energy barrier at 25 °C, in kJ/mol, as the largest rise from the separate reactants, their complex or an intermediate", "methods_and_checks": ["Each cluster is a free molecule, whose name gives the bond that breaks after a dash, or as atoms 1 and 2 of its SMILES, and one step's rate isn't a film's etch rate. The functionals' values are def2-TZVPD single points by PySCF 2.15.1, in SMD water unless another continuum is named, on B3LYP-D4's structures, which a learned potential proposed, and with B3LYP-D4's vibrations. Any CCSD(T) is Psi4 1.11's DLPNO, with MP2's correction to the basis limit and ωB97M-V's solvation. The separate reactants are the cluster alone, and the etchant with its waters, each at 1 mol/L but for water, which is pure. Every method's barrier is along the path whose top is the lowest found by ωB97M-V, though it may start from a minimum beside that path, and every method's highest free energy is on that same path, which needn't be the lowest by the other methods. These calculations missed their check against measurements. ωB97M-V's barriers are 13 kJ/mol (17%) off on average for molecules in water, and order 49 of 53 clearly different pairs rightly, but its differences are about as far off as the measured ones are large. Against films' etch rates it's 27 kJ/mol (30%) off for Si, Ge and their compounds, and 44 (54%) too low for metals' oxides. It orders only 24 of 35 clear pairs of films rightly, and wrongly makes nitride faster than silica in dilute HF, and Ge slower than Si in H₂O₂.", {"for": ["OH⁻"], "about": "Water's own path also runs in such a bath, so a barrier above water's doesn't mean that this etchant slows the step."}, {"for": ["H₂O₂, as an oxidant", "HO₂⁻, as an oxidant"], "about": "In our oxidations by peroxides, ωB97M-V is on average 14 kJ/mol (about 12% of the barrier) above CCSD(T) at 100 highest saddles whose O–O is over 1.7 Å, by up to 49, but on average level with it at 292 shorter ones. So a barrier with a long O–O is probably too high, and its choice between two mechanisms with unlike O–O lengths is unreliable."}, {"for": ["H₂O₂, as an oxidant", "HO₂⁻, as an oxidant"], "about": "The products' complex is the lowest oxidised form that was found, which may lie further steps beyond the last saddle."}], "members": [{"member": "water", "note": "Direct. Its record lists a doubt.", "ωB97M-V": 160.3, "PBE0-D3(BJ)": 161.5, "r²SCAN-D4": 158.3, "LC-ωPBE-D3(BJ)": 173.4, "ωB97M-V in C-PCM": 177.6}, {"member": "OH⁻", "note": "Direct.", "ωB97M-V": 115.7, "PBE0-D3(BJ)": 109.0, "r²SCAN-D4": 103.8, "LC-ωPBE-D3(BJ)": 126.6, "ωB97M-V in C-PCM": 110.4}, {"member": "HF", "note": "Direct.", "ωB97M-V": 154.5, "PBE0-D3(BJ)": 163.4, "r²SCAN-D4": 152.4, "LC-ωPBE-D3(BJ)": 168.4, "ωB97M-V in C-PCM": 166.7}, {"member": "F⁻", "note": "Direct.", "ωB97M-V": 164.6, "PBE0-D3(BJ)": 163.0, "r²SCAN-D4": 155.5, "LC-ωPBE-D3(BJ)": 177.8, "ωB97M-V in C-PCM": 151.2}, {"member": "HF₂⁻", "note": "Direct. Its record lists a doubt.", "ωB97M-V": 153.0, "PBE0-D3(BJ)": 155.9, "r²SCAN-D4": 153.9, "LC-ωPBE-D3(BJ)": 166.5, "ωB97M-V in C-PCM": 168.2}, {"member": "H₂O₂, as an oxidant", "note": "Oxidation in one step. Its record lists a doubt.", "ωB97M-V": 177.7, "PBE0-D3(BJ)": 168.7, "LC-ωPBE-D3(BJ)": 204.2, "ωB97M-V in C-PCM": 184.8}, {"member": "HO₂⁻, as an oxidant", "note": "Oxidation in one step.", "ωB97M-V": 136.0, "PBE0-D3(BJ)": 122.2, "r²SCAN-D4": 93.3, "LC-ωPBE-D3(BJ)": 165.8, "ωB97M-V in C-PCM": 126.4}]}, {"quantity": "the path's highest free energy above the separate reactants at 25 °C, in kJ/mol", "methods_and_checks": ["Each cluster is a free molecule, whose name gives the bond that breaks after a dash, or as atoms 1 and 2 of its SMILES, and one step's rate isn't a film's etch rate. The functionals' values are def2-TZVPD single points by PySCF 2.15.1, in SMD water unless another continuum is named, on B3LYP-D4's structures, which a learned potential proposed, and with B3LYP-D4's vibrations. Any CCSD(T) is Psi4 1.11's DLPNO, with MP2's correction to the basis limit and ωB97M-V's solvation. The separate reactants are the cluster alone, and the etchant with its waters, each at 1 mol/L but for water, which is pure. Every method's barrier is along the path whose top is the lowest found by ωB97M-V, though it may start from a minimum beside that path, and every method's highest free energy is on that same path, which needn't be the lowest by the other methods. These calculations missed their check against measurements. ωB97M-V's barriers are 13 kJ/mol (17%) off on average for molecules in water, and order 49 of 53 clearly different pairs rightly, but its differences are about as far off as the measured ones are large. Against films' etch rates it's 27 kJ/mol (30%) off for Si, Ge and their compounds, and 44 (54%) too low for metals' oxides. It orders only 24 of 35 clear pairs of films rightly, and wrongly makes nitride faster than silica in dilute HF, and Ge slower than Si in H₂O₂.", {"for": ["OH⁻"], "about": "Water's own path also runs in such a bath, so a barrier above water's doesn't mean that this etchant slows the step."}, {"for": ["H₂O₂, as an oxidant", "HO₂⁻, as an oxidant"], "about": "In our oxidations by peroxides, ωB97M-V is on average 14 kJ/mol (about 12% of the barrier) above CCSD(T) at 100 highest saddles whose O–O is over 1.7 Å, by up to 49, but on average level with it at 292 shorter ones. So a barrier with a long O–O is probably too high, and its choice between two mechanisms with unlike O–O lengths is unreliable."}, {"for": ["H₂O₂, as an oxidant", "HO₂⁻, as an oxidant"], "about": "The products' complex is the lowest oxidised form that was found, which may lie further steps beyond the last saddle."}], "members": [{"member": "water", "ωB97M-V": 160.3, "PBE0-D3(BJ)": 161.5, "r²SCAN-D4": 158.3, "LC-ωPBE-D3(BJ)": 173.4, "ωB97M-V in C-PCM": 177.6}, {"member": "OH⁻", "ωB97M-V": 115.7, "PBE0-D3(BJ)": 109.0, "r²SCAN-D4": 103.8, "LC-ωPBE-D3(BJ)": 126.6, "ωB97M-V in C-PCM": 110.4}, {"member": "HF", "ωB97M-V": 154.5, "PBE0-D3(BJ)": 163.4, "r²SCAN-D4": 152.4, "LC-ωPBE-D3(BJ)": 168.4, "ωB97M-V in C-PCM": 166.7}, {"member": "F⁻", "ωB97M-V": 164.6, "PBE0-D3(BJ)": 163.0, "r²SCAN-D4": 155.5, "LC-ωPBE-D3(BJ)": 177.8, "ωB97M-V in C-PCM": 151.2}, {"member": "HF₂⁻", "ωB97M-V": 153.0, "PBE0-D3(BJ)": 155.9, "r²SCAN-D4": 153.9, "LC-ωPBE-D3(BJ)": 166.5, "ωB97M-V in C-PCM": 168.2}, {"member": "H₂O₂, as an oxidant", "ωB97M-V": 177.7, "PBE0-D3(BJ)": 168.7, "LC-ωPBE-D3(BJ)": 204.2, "ωB97M-V in C-PCM": 184.8}, {"member": "HO₂⁻, as an oxidant", "ωB97M-V": 136.0, "PBE0-D3(BJ)": 122.2, "r²SCAN-D4": 93.3, "LC-ωPBE-D3(BJ)": 165.8, "ωB97M-V in C-PCM": 126.4}]}, {"quantity": "the free energy of the whole reaction with the neutral reagent, between separate molecules with no explicit water at 25 °C, in kJ/mol", "methods_and_checks": ["Each cluster is a free molecule, whose name gives the bond that breaks after a dash, or as atoms 1 and 2 of its SMILES, and one step's rate isn't a film's etch rate. The functionals' values are def2-TZVPD single points by PySCF 2.15.1, in SMD water unless another continuum is named, on B3LYP-D4's structures, which a learned potential proposed, and with B3LYP-D4's vibrations. Any CCSD(T) is Psi4 1.11's DLPNO, with MP2's correction to the basis limit and ωB97M-V's solvation. The separate reactants are the cluster alone, and the etchant with its waters, each at 1 mol/L but for water, which is pure.", "Against eight measured equilibria, ωB97M-V's net reactions are 28 kJ/mol (109%) too favourable for the four in which HF replaces a borate's OH, and 6 (47%) off on average for the rest.", {"for": ["HF"], "about": "Against the NBS tables (Wagman et al., J. Phys. Chem. Ref. Data 11, Suppl. 2, 1982), ωB97M-V in SMD hydrates a lone HF 14 kJ/mol (43%) too weakly, and a water 4 kJ/mol (16%) too strongly, which by itself makes the side with HF too high."}], "members": [{"member": "water", "ωB97M-V": 8.3, "PBE0-D3(BJ)": 20.3, "r²SCAN-D4": 10.3, "LC-ωPBE-D3(BJ)": 12.8, "CCSD(T)": 15.0, "ωB97M-V in C-PCM": 9.5}, {"member": "HF", "ωB97M-V": -25.9, "PBE0-D3(BJ)": -11.1, "r²SCAN-D4": -23.6, "LC-ωPBE-D3(BJ)": -20.6, "CCSD(T)": -14.6, "ωB97M-V in C-PCM": -20.6}, {"member": "H₂O₂, as an oxidant", "ωB97M-V": -341.5, "PBE0-D3(BJ)": -325.2, "r²SCAN-D4": -334.5, "LC-ωPBE-D3(BJ)": -339.6, "CCSD(T)": -347.4, "ωB97M-V in C-PCM": -335.0}], "agreement": {"margin": 4.0, "all methods": {"on_each_member's_sign": {"agree": 3, "disagree": 0}, "on_each_pair's_order": {"agree": 3, "disagree": 0}}, "PBE0-D3(BJ) against ωB97M-V": {"on_each_member's_sign": {"agree": 3, "disagree": 0}, "on_each_pair's_order": {"agree": 3, "disagree": 0}, "mean_difference": 14.4, "mean_absolute_difference_as_percent_of_the_mean_size": 11.5, "mean_absolute_difference_in_changes_between_members_as_percent_of_their_mean_size": 1.2}, "r²SCAN-D4 against ωB97M-V": {"on_each_member's_sign": {"agree": 3, "disagree": 0}, "on_each_pair's_order": {"agree": 3, "disagree": 0}, "mean_difference": 3.77, "mean_absolute_difference_as_percent_of_the_mean_size": 3.0, "mean_absolute_difference_in_changes_between_members_as_percent_of_their_mean_size": 1.4}, "LC-ωPBE-D3(BJ) against ωB97M-V": {"on_each_member's_sign": {"agree": 3, "disagree": 0}, "on_each_pair's_order": {"agree": 3, "disagree": 0}, "mean_difference": 3.9, "mean_absolute_difference_as_percent_of_the_mean_size": 3.1, "mean_absolute_difference_in_changes_between_members_as_percent_of_their_mean_size": 1.0}, "CCSD(T) against ωB97M-V": {"on_each_member's_sign": {"agree": 3, "disagree": 0}, "on_each_pair's_order": {"agree": 3, "disagree": 0}, "mean_difference": 4.03, "mean_absolute_difference_as_percent_of_the_mean_size": 6.4, "mean_absolute_difference_in_changes_between_members_as_percent_of_their_mean_size": 4.9}, "ωB97M-V in C-PCM against ωB97M-V": {"on_each_member's_sign": {"agree": 3, "disagree": 0}, "on_each_pair's_order": {"agree": 3, "disagree": 0}, "mean_difference": 4.33, "mean_absolute_difference_as_percent_of_the_mean_size": 3.5, "mean_absolute_difference_in_changes_between_members_as_percent_of_their_mean_size": 1.5}}}]}